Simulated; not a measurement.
{"formula": "BaY(BO3)2", "space_group": "R-3", "property": "band gap", "method": {"name": "HSE06, without phonons or spin–orbit coupling", "program": "dft", "known_error": "In our tests HSE06 and r²SCAN disagreed on which magnets are half-metals, as on Co₂MnSi and Co₂FeSi, and we have no test of one spin's gap against measurement."}, "notes": ["HSE06 exaggerates a metal's splitting of the spins, and can make a half-metal of one that really has no such gap, or no moments.", "The calculation keeps the crystal's symmetry, so it could miss a gap that needs orbitals or charges to order, or atoms to pair.", "The remaining notes are on the crystal's structure and ground state.", "r²SCAN can give a metal moments that are too large, or that the real one lacks, and can choose the wrong order."], "caution": "The crystal's structure or ground state is in some doubt; see the notes after the results.", "values": {"band_gap_eV": 0.0, "gap_of_one_spin_eV": 7.1, "sizes_of_the_largest_moments_within_atomic_spheres_μB": {"O": 0.12}}, "structure": {"cell": {"a": 5.284, "c": 17.82}, "sites": [["Ba", "3a", 0, 0, 0], ["Y", "3b", 0, 0, 0.5], ["B", "6c", 0, 0, 0.2426], ["O", "18f", 0.0472, 0.4506, 0.9102]], "relaxed_in": "r²SCAN", "starting_structure": "a calculated one from the Alexandria database"}, "ground_state": {"method": "r²SCAN", "program": "dft", "energy_above_hull_meV_per_atom": 107, "band_gap_eV": 0.0, "magnetic_order": "ferromagnetic", "kind_of_order_is_decided_in_this_method": false}, "notes_on_the_results": {"notes": ["It is a half-metal in HSE06: the majority spin has a gap of 7.10 eV, with the Fermi level about 1.2 eV above the gap's lower edge.", "In r²SCAN it is a half-metal too.", "The remaining notes are on the crystal's structure and ground state.", "The magnetic order is undecided, since a rougher run with opposed spins, which are slight within the atomic spheres, ended near or below parallel spins and wasn't followed up.", "The crystal's carriers and moments are those of holes in its anions' p bands. A functional without exact exchange spreads such holes too far, and so can a hybrid on the same symmetric structure. A real crystal would probably trap them, on single anions or in bonds between two, and not be a magnetic metal."]}, "run_times": {"this_property": ["HSE06 single point with band energies (10 atoms, 100 k-points, bands at 7 k-points, spin-polarised): 34 s on 16 vCPUs (AMD EPYC)."]}}